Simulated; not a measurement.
{"property": "capture of carriers at a defect's level", "host": "monoclinic HfO₂", "formula": "HfO2", "space_group": "P2_1/c", "defect": "F on a site of O next to a vacancy of O", "symbol": "F_O–v_O", "level": "(-1/-2)", "lies_on": "site 1 of O's 2 kinds (4 Hf at a mean 2.20 Å in the crystal) and site 2 of O's 2 kinds (3 Hf at a mean 2.08 Å in the crystal)", "series": ["Capture at the levels of F_O–v_O in monoclinic HfO₂", "Capture at the (-1/-2) level of F_O in monoclinic HfO₂, alone and with a neighbouring defect", "Capture at the (-1/-2) level of v_O in monoclinic HfO₂, alone and with a neighbouring defect"], "method": "Every value is calculated by DFT, and not measured, in our plane-wave PAW DFT code. Each is under its method's name: the screened hybrid HSE06; DD-r²SCAN, which is r²SCAN with a share of 1/ε∞ = 0.22 of unscreened exact exchange; the middle-range hybrid HISS; or plain r²SCAN, whose gap is too narrow. The cell has 144 sites, on r²SCAN's lattice, with one mean-value k-point and smooth cutoffs centred on 510 eV (HSE06 and HISS) and 570 eV (DD-r²SCAN and r²SCAN). Each charge's start came from a search of many sites, shapes and spins in r²SCAN and HSE06, on an earlier build. HSE06 relaxed those starts. To find two states that a downhill path joins, one charge's structure is then given the other charge and relaxed. Each method relaxed both states at those spins, and followed each along the line through the minima, with closed shells kept unpolarised. Lower electronic states were searched for at both minima's structures, and not at the other points. The points take a looser SCF tolerance than the default, which moved a test's energy by under 0.2 meV. Where the carrier leaves its orbital on the defect, the difference of the two curves is extended as a straight line. Levels have Kumagai and Oba's correction (Phys. Rev. B 89, 195205), and count from that method's own band edges. The ions beyond the cell are added, as a second vibration that a point charge displaces, to the relaxation energies, Huang–Rhys factors, light, barriers and cross-sections. Cross-sections follow Alkauskas, Yan and Van de Walle (Phys. Rev. B 90, 075202), on each method's anharmonic curves. All take HSE06's electron–phonon coupling with the bands within 26 meV of the edge, uncorrected for the cell's charge, and a point charge's Sommerfeld factor at HSE06's harmonic mean mass. That analysis is by our own code. There is no spin–orbit coupling, dispersion term, vibrational entropy or narrowing of the gap by vibrations.", "lab_check": {"result": "This kind missed most of the marks that were set before it was compared with measurements. Only its levels passed. The figures are HSE06's, mostly for Si, Ge and GaN, and no gate oxide or silicon nitride was checked.", "levels": "Passed in HSE06 and DD-r²SCAN, and missed in the other two. 55 of 57 were found, and missed by 0.13 eV on average (10% of the gap), and by up to 0.67. DD-r²SCAN's missed by 0.13, HISS's by 0.18 and r²SCAN's by 0.28. Differences within a host missed by 0.14 eV, which is 90% of their mean size, though those over 0.2 eV had the right sign in 93% of pairs. The only three in oxides (Ga₂O₃ and ZnO) were all about 0.4 eV too shallow (34 to 71% of their depth). HSE06's gaps of GaN and AlN are 8% too narrow, and the other hybrids' 5 to 16% too wide. Oxides' gaps may be further off.", "relaxation_energies": "Missed. 20 were too large by 0.17 eV on average (53% of the measured mean), as an offset and not a factor, and the other hybrids' were larger still. In GaN about 0.07 eV of that comes from how the measured ones are defined. Changes within a host were good to 28%, and those over 0.1 eV had the right sign in 96% of pairs. Ten phonon energies were 37% too low, largely as they leave out the ions beyond the cell.", "light": "Missed. All 16 energies were too low, by 0.45 eV on average (17%; DD-r²SCAN's missed by 12% and HISS's by 11%) and by up to 1.3 in ZnO, though changes over 0.2 eV within a host all had the right sign. Ten widths in GaN were within 11% on average, but their order was unreliable.", "cross_sections": "Missed badly. 30 of 44 got a value. The 16 that release under three times their relaxation energy were off by a median factor of 10, and by up to 10⁵. The other 14 were off by a median factor of about 6,000, and by up to 10¹⁰ or more, nearly all too low, as were all 7 at attractive centres.", "barriers": "Missed. The cross-sections' own had a value for only 11, which missed by 0.02 eV on average, or as much as their size. Of the 16 classical barriers on the curves, 8 were under 0.1 eV, and the rest were 0.12 to 2.3 eV. So a high barrier or a small cross-section here doesn't show that the real capture is slow."}, "known_error": "A random sample, of 69 levels of 25 defects, was repeated in HSE06 in a cell about twice as large, at one k-point. In gaps over 2 eV the levels moved by 0.3% of the gap on average, the relaxation energies by 1.5% of their mean and the barriers by 5% of theirs. In narrower gaps those were 1.3%, 7% and 27%, the last mostly in a few cases. Cross-sections typically moved under twofold, but at worst by over 10⁵ (in Ge). By the later, fuller set of those repeats, about one in nine distances between the minima, and one in seven Huang–Rhys factors, moved by 10% or more. Searching 26 crossings in all coordinates changed their barriers by about 20% of their mean, and lowered 5 by over 0.1 eV. In a small cell, VASP's HSE06 repeated 172 sums of the two relaxation energies to 0.3% of their mean in the wider gaps, and to 0.5% in the narrower. In one more it ended in another electronic state, and was 55% higher. A barrier that rests on an extended curve is rough. Searching 61 defects again, with three times the random moves, found a lower state at 7 of their 183 stable charges (4%).", "definitions": "Q is the mass-weighted distance along the straight line from the higher charge's minimum (x = 0) to the lower's (x = 1). A charge's relaxation energy is its energy at the other's structure above its own minimum. Its phonon energy is from the cell's curvature along Q about that minimum, and its Huang–Rhys factor counts the phonons in its relaxation. A barrier on the curves is the least classical energy at which the two states meet, with the carrier at its band's edge. Tunnelling or a crossing off the line can make a real activation energy far lower, and a repulsive centre's field adds to it. Marcus's is (released − λ)²/4λ, for the mean relaxation energy λ, where the two are within twofold. A capture is inverted if it releases more than the final charge's relaxation energy. Light's energies are vertical ones, between the level and that band's edge. They're given where they lie in the gap and both charges keep the carrier on the defect, and don't show that it glows. A width is at half height, for a Gaussian. It takes one vibration along the line for all those in the cell, and so is narrower than they would give wherever soft and stiff ones both take part. A cross-section is for direct capture by many phonons alone, into one final structure, and is the coefficient over √(3kT/m), with the density-of-states mass. It leaves out capture through excited or hydrogen-like states, other vibrations, Auger capture and light, so a real one can be far larger. The carrier is taken to be in its band, though many oxides trap holes by themselves. A host's atom between the sites, with an empty site beside it, has sometimes just swung aside by about 1 Å, with its bonds whole. A small v is a vacancy.", "notes_with_values_in_HSE06_unless_they_name_another_method": ["In this host HSE06 traps a hole with no defect, about 0.11 eV from its band's edge. So a defect binds one only by as much as its level is deeper than that.", "Some of these results are doubtful; see the notes after them."], "band_gap_eV": {"HSE06": 5.72, "DD-r²SCAN": 6.58, "HISS": 6.58, "r²SCAN": 4.59}, "level_above_valence_band_eV": {"HSE06": 5.61, "DD-r²SCAN": 6.09, "HISS": 6.37, "r²SCAN": 4.71}, "distance_between_the_minima_u½Å": {"HSE06": 2.5, "DD-r²SCAN": 2.67, "HISS": 2.65, "r²SCAN": 2.31}, "longest_move_of_an_atom_Å": {"HSE06": 0.17, "DD-r²SCAN": 0.16, "HISS": 0.17, "r²SCAN": 0.16}, "part_of_each_relaxation_energy_from_ions_beyond_the_cell_eV": 0.28, "states": [{"charge": -1, "net_spin_μB": 0, "structure_in_HSE06": "One F lies on a 3-fold site of O, with 3 Hf at 2.11 to 2.25 Å and 4 O at 2.52 to 2.73 Å. A 4-fold site of O is empty, 3.41 Å from the F.", "relaxation_energy_eV": {"HSE06": 0.78, "DD-r²SCAN": 0.88, "HISS": 0.89, "r²SCAN": 0.67}, "phonon_energy_meV": {"HSE06": 26, "DD-r²SCAN": 26, "HISS": 27, "r²SCAN": 25}, "Huang_Rhys_factor": {"HSE06": 23.0, "DD-r²SCAN": 26.0, "HISS": 26.0, "r²SCAN": 19.0}}, {"charge": -2, "net_spin_μB": 1, "structure_in_HSE06": "One F lies on a 3-fold site of O, with 3 Hf at 2.11 to 2.25 Å and 3 O at 2.51 to 2.67 Å. A 4-fold site of O is empty, 3.40 Å from the F.", "relaxation_is_a_rough_one_from_an_extended_curve_in": "HSE06, DD-r²SCAN, HISS and r²SCAN", "relaxation_energy_eV": {"HSE06": 0.66, "DD-r²SCAN": 0.76, "HISS": 0.77, "r²SCAN": 0.56}, "phonon_energy_meV": {"HSE06": 25, "DD-r²SCAN": 26, "HISS": 26, "r²SCAN": 22}, "Huang_Rhys_factor": {"HSE06": 18.0, "DD-r²SCAN": 22.0, "HISS": 22.0, "r²SCAN": 16.0}}], "electron_capture": {"reaction": "F_O–v_O(-1) + e⁻ → F_O–v_O(-2)", "centre": "repulsive", "energy_released_eV": {"HSE06": 0.11, "DD-r²SCAN": 0.49, "HISS": 0.21, "r²SCAN": -0.13}, "barrier_rests_on_an_extended_curve_in": "DD-r²SCAN", "barrier_on_the_curves_eV": {"DD-r²SCAN": 0.03}, "Marcus's_barrier_eV": {"HSE06": 0.13, "DD-r²SCAN": 0.03, "HISS": 0.12, "r²SCAN": 0.23}, "absorbed_light_that_frees_the_carrier_eV": {"HSE06": 0.89, "DD-r²SCAN": 1.37, "HISS": 1.1, "r²SCAN": 0.54}, "direct_multiphonon_cross_section_at_300_K_cm²": {"HSE06": 7.4e-18, "DD-r²SCAN": 4.8e-16, "HISS": 1.4e-17, "r²SCAN": 8.4e-20}, "its_range_among_the_hybrids_in_decades": 1.8, "in_HSE06": {"coupling_eV_per_u½Å": 0.082, "coupling_taken_at": "F_O–v_O(-2)", "Sommerfeld_factor_at_300_K": 0.009, "coefficient_at_300_K_cm³_per_s": 7e-11, "cross_section_cm²": {"150 K": 2e-19, "450 K": 4e-17}, "its_activation_energy_near_300_K_eV": 0.12}}, "hole_capture": {"reaction": "F_O–v_O(-2) + h⁺ → F_O–v_O(-1)", "centre": "attractive", "energy_released_eV": {"HSE06": 5.61, "DD-r²SCAN": 6.09, "HISS": 6.37, "r²SCAN": 4.71}, "barrier_rests_on_an_extended_curve_in": "HSE06, DD-r²SCAN, HISS and r²SCAN", "barrier_on_the_curves_eV": {"HSE06": "over 2.5", "DD-r²SCAN": "over 2.5", "HISS": "over 2.5", "r²SCAN": "over 2.5"}, "Marcus's_barrier_eV": {"HSE06": "over 2.5", "DD-r²SCAN": "over 2.5", "HISS": "over 2.5", "r²SCAN": "over 2.5"}, "emitted_light_eV": {"HSE06": 4.83, "DD-r²SCAN": 5.21, "HISS": 5.47, "r²SCAN": 4.04}, "its_width_at_0_K_eV": {"HSE06": 0.45, "DD-r²SCAN": 0.47, "HISS": 0.47, "r²SCAN": 0.43}, "doubts_on_the_cross_section": "In HSE06 the capture releases over three times its relaxation energy, where one vibration gives far too little, and other routes usually take over. An attractive centre often captures much faster through its hydrogen-like states.", "direct_multiphonon_cross_section_at_300_K_cm²": {"HSE06": "under 1e-24", "DD-r²SCAN": "under 1e-24", "HISS": "under 1e-24", "r²SCAN": "under 1e-24"}, "in_HSE06": {"coupling_eV_per_u½Å": 0.0093, "coupling_taken_at": "F_O–v_O(-2)", "Sommerfeld_factor_at_300_K": 30.0}}, "agreement_between_methods": {"the_level_lies": {"in the gap's upper half": "HSE06, DD-r²SCAN and HISS", "outside the gap": "r²SCAN"}, "the_lower_barrier_on_the_curves_is": {"the electron's": "HSE06, DD-r²SCAN, HISS and r²SCAN"}, "the_electron's_capture_is": {"not inverted": "HSE06, DD-r²SCAN, HISS and r²SCAN"}, "the_hole's_capture_is": {"inverted": "HSE06, DD-r²SCAN, HISS and r²SCAN"}, "range_of_λ_among_the_hybrids_as_percent_of_its_mean": 14}, "atoms_in_HSE06": {"orbital_that_takes_the_carrier": "By Löwdin's projections at x = 0.5 and one k-point, which can make like atoms differ, it has 20% on Hf4 (mostly d), 18% on Hf2 (mostly d), 12% on Hf5 (mostly d), 7% on Hf7 (mostly d) and 6% on Hf1 (mostly d), and 9% on the half of the atoms that is furthest from the defect.", "bonds_and_near_distances_that_change_most_Å_from_-1_to_-2": ["Hf4–Hf2 3.295 → 3.157", "O5–Hf8 2.206 → 2.084", "Hf4–Hf5 3.415 → 3.300", "Hf4–O9 2.080 → 2.165", "Hf2–O10 2.257 → 2.327", "Hf5–Hf2 3.890 → 3.822", "O5–Hf2 2.210 → 2.263", "O8–Hf4 2.251 → 2.298", "O11–Hf7 2.277 → 2.322"], "shortest_distances_between_a_vacancy's_neighbours_Å": ["Hf–Hf 3.15 → 3.10 (3.41 in the perfect crystal)", "Hf–Hf 3.14 → 3.14 (3.44 in the perfect crystal)", "Hf–Hf 3.24 → 3.20 (3.46 in the perfect crystal)", "Hf–Hf 3.30 → 3.16 (3.56 in the perfect crystal)", "Hf–Hf 3.41 → 3.30 (3.44 in the perfect crystal)", "Hf–Hf 3.89 → 3.82 (4.02 in the perfect crystal)"], "columns": "atom | place at x = 0, in Å from the defect's middle | move to x = 1, in Å | moments at x = 0 and 1, in μB | Bader charges likewise", "nearest_atoms": ["F1 | 1.45 0.15 -0.87 | 0.00 0.01 0.01 | 0.00 0.00 | -0.82 -0.82", "Hf1 | -0.05 -1.20 0.06 | 0.00 -0.02 0.02 | 0.00 0.04 | 1.70 1.77", "Hf2 | -1.98 1.23 -0.44 | 0.01 0.00 0.06 | 0.00 0.19 | 2.24 2.03", "Hf3 | 3.13 1.39 -0.54 | 0.00 0.00 0.00 | 0.00 0.00 | 2.77 2.76", "Hf4 | -0.32 0.90 2.39 | -0.09 -0.03 -0.05 | 0.00 0.24 | 2.36 2.15", "Hf5 | -2.54 -1.68 2.08 | 0.02 0.03 -0.01 | 0.00 0.10 | 2.38 2.29", "Hf6 | 0.52 0.93 -2.77 | -0.01 0.00 0.01 | 0.00 0.00 | 2.78 2.78", "O1 | 2.28 1.97 -2.41 | 0.00 -0.01 -0.01 | 0.00 0.00 | -1.37 -1.37", "O2 | 0.83 -0.68 1.85 | 0.06 0.06 -0.04 | 0.00 0.01 | -1.37 -1.37", "O3 | -0.95 -0.23 -1.74 | 0.00 -0.01 0.02 | 0.00 0.00 | -1.42 -1.42", "O4 | -1.88 -0.20 3.43 | -0.06 -0.02 0.07 | 0.00 0.03 | -1.43 -1.43", "O5 | -1.00 2.45 1.12 | 0.13 0.10 -0.03 | 0.00 0.04 | -1.43 -1.46", "O6 | 1.72 -0.59 -3.43 | 0.00 0.00 0.01 | 0.00 0.00 | -1.36 -1.36", "O7 | 1.83 -2.33 0.20 | 0.01 -0.01 0.00 | 0.00 0.00 | -1.36 -1.36", "Hf7 | -2.55 3.48 2.08 | 0.03 -0.06 -0.03 | 0.00 0.10 | 2.75 2.69", "O8 | 0.45 0.21 4.39 | -0.01 -0.02 -0.02 | 0.00 0.00 | -1.36 -1.36", "O9 | 1.43 1.96 2.77 | -0.02 0.02 0.00 | 0.00 0.00 | -1.36 -1.36", "Hf8 | 0.12 3.90 -0.10 | 0.00 0.02 -0.02 | 0.00 0.03 | 2.77 2.76", "O10 | -2.79 1.95 -2.42 | -0.02 0.02 0.00 | 0.00 0.00 | -1.36 -1.36", "O11 | -1.44 5.05 0.87 | 0.01 0.03 -0.01 | 0.00 0.00 | -1.41 -1.41"]}, "curves_in_HSE06": {"columns": "x | Q in u½Å | the cell's energy in eV above its own minimum, of F_O–v_O(-1) | of F_O–v_O(-2). Brackets mark a point that the curve leaves out, as one charge's electrons are changing their state there or before it, and a dash one that wasn't obtained.", "points": ["-2.27 | -5.67 | 2.603 | –", "-1.66 | -4.16 | 1.400 | –", "-1.09 | -2.72 | 0.599 | (0.984)", "-0.53 | -1.31 | 0.140 | (0.536)", "0.00 | 0.00 | 0.000 | (0.332)", "0.25 | 0.63 | 0.032 | 0.220", "0.50 | 1.25 | 0.126 | 0.108", "0.75 | 1.88 | 0.282 | 0.029", "1.00 | 2.50 | 0.498 | 0.000", "1.56 | 3.90 | 1.186 | 0.163", "2.06 | 5.16 | 2.059 | 0.609", "2.61 | 6.52 | (3.323) | 1.380", "3.20 | 7.99 | – | 2.676"]}, "host_crystal": {"primitive_cell_Å": ["5.1136 0.0000 -0.0068", "0.0000 5.1816 0.0000", "-0.8647 0.0000 5.2237"], "supercell_matrix": [[-1, 2, -1], [1, 2, 1], [2, -1, -1]], "nearest_image_Å": 12.4, "means_over_directions_in_r²SCAN": {"optical_permittivity": 4.55, "static_permittivity": 17.6, "mean_longitudinal_optical_phonon_meV": 83}, "masses_of_one_band_and_valley_in_HSE06": {"electron": {"density_of_states": 1.6, "harmonic_mean": 1.3}, "hole": {"density_of_states": 3.1, "harmonic_mean": 2.7}}}, "notes_on_the_results": {"notes_with_values_in_HSE06_unless_they_name_another_method": ["At the other charge's structure F_O–v_O(-1) has a lower electronic state than the one whose values are given: by 0.08 eV in HSE06 (net spin 0 μB), 0.12 eV in DD-r²SCAN (net spin 0 μB), 0.09 eV in HISS (net spin 0 μB) and 0.08 eV in r²SCAN (net spin 0 μB).", "In r²SCAN the level lies outside the gap, so one of the two charges would give up its carrier to a band."]}, "run_times": ["HSE06 relaxation and search for lower electronic states in our DFT code, 3 runs (143 atoms): 45 to 49 s each on one H100.", "HSE06 in our DFT code: both charges' relaxations, the points of both curves, and the searches for lower electronic states (143 atoms): 289 s on one H100.", "HSE06 relaxation of the perfect supercell, and band edges in the primitive cell, in our DFT code (144 atoms): 19 s on one H200.", "HSE06 electron–phonon couplings with the band edges in our DFT code (143 atoms): 168 s on one H100.", "DD-r²SCAN in our DFT code: both charges' relaxations, the points of both curves, and the searches for lower electronic states (143 atoms): 410 s on one H100.", "DD-r²SCAN relaxation of the perfect supercell, and band edges in the primitive cell, in our DFT code (144 atoms): 26 s on one H200.", "HISS in our DFT code: both charges' relaxations, the points of both curves, and the searches for lower electronic states (143 atoms): 338 s on one H100.", "HISS relaxation of the perfect supercell, and band edges in the primitive cell, in our DFT code (144 atoms): 49 s on one H200.", "r²SCAN in our DFT code: both charges' relaxations, the points of both curves, and the searches for lower electronic states (143 atoms): 2,684 s on 32 vCPUs (AMD EPYC 9755).", "r²SCAN relaxation of the perfect supercell, and band edges in the primitive cell, in our DFT code (144 atoms): 21 s on 32 vCPUs (AMD EPYC)."]}